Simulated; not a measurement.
{"what": "The least recoil energy that knocks Cl off a surface, as in sputtering and in the ion step of plasma atomic layer etching", "surface": "bare Al(110), then modified (added Cl: 8 in the cell, or 8.9 per nm²)", "kick": "It's given to the Cl atom, along the outward normal.", "series": "Other records change the material, its ending, the modifier, its coverage, the kicked atoms or the angle.", "method": "Born–Oppenheimer molecular dynamics in plane-wave PAW DFT, with r²SCAN in VASP, a cutoff of 400 eV and no dipole correction. It has a shifted 2×2 mesh, Gaussian smearing of 0.2 eV, whose free energy it follows, and the PAW files Al and Cl.", "search": "The kicked atoms are given one common velocity, and the rest start still, at 0 K. Velocity Verlet moves them on VASP's forces, with no thermostat and a time step that keeps each move under about 0.1 Å. As bonds stretch, the electrons are solved again from spin-polarised starts, and a lower state is taken. A trial near the threshold then goes back to about where that state became the lower. The energy that it still gains is added to the outward motion of the kicked atoms and their ligands. A trial ends once the leading atom has turned back, or has come clear, with whatever it carries, by 2.5 Å more than the covalent radii's sum and at least 4 Å, or by 0.8 Å less once it's over the whole slab and pulled by under 0.2 eV/Å. One that does neither in 1.6 ps or 700 steps, or that nears the slab's next image, counts as not leaving. One that is clear counts as leaving if it has energy to spare. That is its kinetic energy along the normal, less the binding that remains and the numerical drift of the total energy, of which a hot molecule, or one with atoms that weren't kicked, is charged only its rise's share. The binding comes from the slab and the fragment calculated apart, each neutral and as it stands. Kicks are tried until one that takes it off and one that doesn't lie within 6%. That assumes that a stronger kick never does less, which can fail where the atom runs into others or can take them with it. Where that seemed likely, a weaker kick was tried too.", "limits": "This is one site and one direction, and counts only the first flight. What leaves is taken to be neutral, and the electrons stay in their lowest state that was found. Their total spin is free to change, which a real flight may be too quick for, and would then cost more. There are no vibrations, which would spread the threshold, and no spin–orbit coupling, which would lower it for a heavy open-shell atom. It isn't the ion energy at which sputtering begins, since an ion passes on only part of its energy, and that has to be turned outwards.", "check_against_measurements": "Three thresholds in r²SCAN were checked against electron-beam damage. A threshold's largest part is the energy to free an atom, which was checked by 24 elements' cohesive energies, without zero-point or spin–orbit terms. In r²SCAN those are a mean of 0.36 eV (6%) off, and the differences between elements 0.51 eV (25%), of which 94% have the right sign. The three thresholds meet the marks that were set beforehand, but those differences miss theirs, of 20%, so a comparison between elemental solids is rough. Its bonds to other elements weren't checked.", "slab": "Al₆₄Cl₈, over 90 Å². The slab was cut from the bulk crystal, with 8 atomic layers. The lowest 3 are held at the bulk's places. The modified layer is the lowest, in r²SCAN+rVV10 in our DFT code, of those that learned potentials proposed after 11,286 trial structures. A plasma leaves a layer that is less ordered, and often thicker. Its lattice is r²SCAN+rVV10's, from our DFT code. Its free atoms were relaxed in r²SCAN in VASP, to a largest force of 0.03 eV/Å.", "threshold_in_r²SCAN": {"eV": 4.68, "between_eV": [4.599, 4.852], "found": "where the spare energy vanishes, by interpolation", "the_Cl_leaves_just_above_it_as": "Cl₃Al"}, "the_kicked_atoms": {"about": "In r²SCAN, before the kick. Bonds are judged by distance, up to 1.25 times the covalent radii's sum, but none is counted between a compound's cations, and only one for an H on a non-metal. Bader's charges scatter by about 0.1 e between like atoms.", "kicked_mass_Da": 35.5, "depth_of_the_Cl_under_the_highest_atom_Å": 0.0, "bonds_to_the_rest_Å": {"Cl–Al": [2.07]}, "Bader_charges_e": {"the_kicked_Cl": -0.77, "mean_of_the_atoms_that_hold_it": {"Al": 2.38}}}, "frozen_removal_energy": {"about": "The energy to take the kicked atoms far away with every atom frozen, theirs and the slab's, as single points on the r²SCAN structure. The slab and the free atoms are each neutral, and each the lowest that a few starting spins led to. The other methods start from r²SCAN's electronic states, and only rVV10 has long-range dispersion. Nothing relaxes, so it's more than a desorption energy.", "eV": {"r²SCAN": 4.99, "r²SCAN+rVV10": 5.07, "PBEsol": 5.12, "RPBE": 4.66}, "the_methods": "agree that it costs energy", "spread_eV": 0.46, "spread_%_of_r²SCAN's": 9.2, "moments_in_r²SCAN_μB": {"free Cl": 1, "the slab that is left": 0.82}, "note": "The slab that is left has 0.8 μB in PBEsol and 0.8 μB in RPBE."}, "trials_in_r²SCAN": [{"kick_eV": 3.917, "outcome": "the Cl turned back", "after_fs": 495, "steps_calculated": 134, "highest_rise_Å": 2.63, "drift_of_the_total_energy_%_of_the_kick": 0.2}, {"kick_eV": 4.36, "outcome": "the Cl turned back", "after_fs": 366, "steps_calculated": 104, "highest_rise_Å": 2.91, "drift_of_the_total_energy_%_of_the_kick": -0.7}, {"kick_eV": 4.599, "outcome": "Cl₃Al comes clear, but would fall back", "after_fs": 521, "steps_calculated": 147, "highest_rise_Å": 3.4, "kinetic_energy_along_the_normal_eV": 0.08, "binding_that_remains_eV": 0.28, "spare_eV": -0.19, "drift_of_the_total_energy_%_of_the_kick": -0.8}, {"kick_eV": 4.852, "outcome": "Cl₃Al leaves", "after_fs": 433, "steps_calculated": 128, "highest_rise_Å": 3.56, "kinetic_energy_along_the_normal_eV": 0.42, "binding_that_remains_eV": 0.04, "spare_eV": 0.39, "drift_of_the_total_energy_%_of_the_kick": -0.9}, {"kick_eV": 5.4, "outcome": "Cl₃Al leaves", "after_fs": 447, "steps_calculated": 140, "highest_rise_Å": 4.31, "kinetic_energy_along_the_normal_eV": 0.81, "binding_that_remains_eV": 0.03, "spare_eV": 0.8, "drift_of_the_total_energy_%_of_the_kick": -0.7}, {"kick_eV": 6.71, "outcome": "Cl comes clear, but would fall back", "after_fs": 138, "steps_calculated": 52, "highest_rise_Å": 3.98, "kinetic_energy_along_the_normal_eV": 0.37, "binding_that_remains_eV": 0.56, "spare_eV": -0.22, "gained_by_changes_of_spin_state_eV": 0.04, "drift_of_the_total_energy_%_of_the_kick": 0.3}, {"kick_eV": 6.984, "outcome": "Cl leaves", "after_fs": 109, "steps_calculated": 47, "highest_rise_Å": 3.83, "kinetic_energy_along_the_normal_eV": 0.94, "binding_that_remains_eV": 0.5, "spare_eV": 0.44, "gained_by_changes_of_spin_state_eV": 0.03, "drift_of_the_total_energy_%_of_the_kick": 0.0}, {"kick_eV": 7.289, "outcome": "Cl leaves", "after_fs": 85, "steps_calculated": 42, "highest_rise_Å": 3.47, "kinetic_energy_along_the_normal_eV": 1.53, "binding_that_remains_eV": 0.52, "spare_eV": 1.0, "gained_by_changes_of_spin_state_eV": 0.02, "drift_of_the_total_energy_%_of_the_kick": 0.1}], "the_slowest_flight_that_left": {"about": "In r²SCAN, after the kick of 4.852 eV. The rise, the kinetic energy and the pull are along the normal, for the centre of mass of the kicked atoms with any ligands that hung on them, less any that have broken away. Their moment is that within the PAW spheres, which hold only part of it.", "columns": ["fs", "rise_Å", "kinetic_energy_eV", "the_cell's_potential_energy_eV", "pull_back_eV_per_Å", "moment_μB"], "rows": [[10.28, 0.51, 3.97, 0.82, 2.68, 0.0], [22.91, 1.04, 2.47, 1.95, 2.88, 0.0], [39.46, 1.54, 1.06, 2.88, 2.77, 0.0], [199.09, 2.0, 0.3, 2.16, 1.23, 0.0], [236.97, 2.57, 0.71, 2.82, 1.0, 0.0], [285.93, 3.02, 0.1, 2.4, -3.09, 0.0], [429.57, 3.53, 0.13, 2.58, 0.47, 0.0]], "hardest_pull_eV_per_Å": 3.23, "at_a_rise_of_Å": 1.88, "as_Cl₃Al_comes_clear": {"angle_from_the_normal_deg": 40, "kinetic_energy_of_its_sideways_motion_eV": 0.3, "kinetic_energy_of_its_rotation_and_vibration_eV": 1.19, "kinetic_energy_of_the_slab_eV": 0.43, "largest_move_of_an_atom_of_the_slab_Å": 1.01}}, "least_energy_of_a_particle_that_could_give_the_kick": {"about": "By the kinematics of one elastic head-on collision, from the r²SCAN threshold. They hold only for one direct hit from behind the atom, as by an electron that has crossed a thin foil, and aren't thresholds for a plasma's ions.", "an_ion_eV": {"He": 12.8, "Ne": 5.06, "Ar": 4.7, "Kr": 5.6, "Xe": 6.99}, "an_electron_keV": 70.8}, "tests_of_the_method": {"The frozen removal energy in r²SCAN on a shifted 3×4 mesh": {"eV": 4.99, "difference_eV": 0.0, "difference_%": 0.0}}, "structure": {"about": "In Å, with atoms counted from 0.", "cell": [[11.281, 0.0, 0.0], [0.0, 7.977, 0.0], [0.0, 0.0, 28.5]], "symbols": ["Al", "Al", "Al", "Al", "Al", "Al", "Al", "Al", "Al", "Al", "Al", "Al", "Al", "Al", "Al", "Al", "Al", "Al", "Al", "Al", "Al", "Al", "Al", "Al", "Al", "Al", "Al", "Al", "Al", "Al", "Al", "Al", "Al", "Al", "Al", "Al", "Al", "Al", "Al", "Al", "Al", "Al", "Al", "Al", "Al", "Al", "Al", "Al", "Al", "Al", "Al", "Al", "Al", "Al", "Al", "Al", "Al", "Al", "Al", "Al", "Al", "Al", "Al", "Al", "Cl", "Cl", "Cl", "Cl", "Cl", "Cl", "Cl", "Cl"], "positions": [[1.41, 1.994, 2.0], [1.41, 5.983, 2.0], [4.23, 1.994, 2.0], [4.23, 5.983, 2.0], [7.051, 1.994, 2.0], [7.051, 5.983, 2.0], [9.871, 1.994, 2.0], [9.871, 5.983, 2.0], [2.82, 3.988, 3.41], [2.82, 0.0, 3.41], [5.64, 3.988, 3.41], [5.64, 0.0, 3.41], [8.461, 3.988, 3.41], [8.461, 0.0, 3.41], [0.0, 3.988, 3.41], [0.0, 0.0, 3.41], [4.23, 5.983, 4.82], [4.23, 1.994, 4.82], [7.051, 5.983, 4.82], [7.051, 1.994, 4.82], [9.871, 5.983, 4.82], [9.871, 1.994, 4.82], [1.41, 5.983, 4.82], [1.41, 1.994, 4.82], [5.645, 0.002, 6.258], [5.644, 3.989, 6.245], [8.455, 0.001, 6.256], [8.458, 3.987, 6.27], [-0.006, 0.0, 6.244], [-0.005, 3.986, 6.267], [2.821, -0.001, 6.222], [2.82, 3.99, 6.236], [7.056, 2.023, 7.748], [7.058, 5.958, 7.751], [9.862, 2.033, 7.728], [9.858, 5.943, 7.713], [1.41, 2.006, 7.713], [1.409, 5.97, 7.716], [4.231, 1.992, 7.709], [4.232, 5.99, 7.708], [8.481, 3.987, 9.282], [8.478, 0.005, 9.108], [-0.022, 3.995, 9.215], [0.007, 0.003, 9.071], [2.823, 3.993, 9.093], [2.817, -0.005, 9.103], [5.647, 3.987, 9.127], [5.631, -0.003, 9.135], [9.917, 6.025, 10.559], [9.9, 2.005, 10.618], [1.405, 5.963, 10.586], [1.419, 2.025, 10.55], [4.234, 5.943, 10.633], [4.241, 2.026, 10.625], [7.039, 5.978, 10.617], [7.037, 1.982, 10.622], [0.072, 0.047, 11.917], [-0.96, 2.425, 14.924], [2.82, 0.002, 11.786], [2.828, 3.982, 11.931], [5.58, -0.009, 11.961], [5.633, 3.983, 11.944], [8.529, -0.016, 11.871], [7.929, -0.26, 14.352], [8.331, 1.636, 15.59], [5.668, -0.124, 14.316], [0.137, 0.593, 14.391], [2.265, 3.951, 13.981], [-1.354, 3.562, 13.166], [8.555, -1.818, 15.608], [6.096, 3.961, 14.013], [-0.152, 3.371, 16.583]], "held_atoms": [0, 1, 2, 3, 4, 5, 6, 7, 8, 9, 10, 11, 12, 13, 14, 15, 16, 17, 18, 19, 20, 21, 22, 23], "kicked_atoms": [71], "direction_of_the_kick": [0, 0, 1], "moves_of_over_0.2_Å_by_the_end_of_the_trial_at_4.852_eV": {"Al 57": [1.2, -1.34, 3.97], "Al 62": [0.01, -0.01, 0.2], "Al 63": [-0.1, 0.53, 0.29], "Cl 64": [0.2, 0.49, -0.36], "Cl 65": [0.13, 0.93, -0.38], "Cl 66": [-0.1, -0.58, 2.78], "Cl 67": [-0.14, 0.17, -0.04], "Cl 68": [2.21, -0.55, 6.11], "Cl 69": [-0.57, 0.51, 0.47], "Cl 70": [0.25, 0.68, -0.31], "Cl 71": [-1.22, -3.3, 3.56]}}, "run_times": ["r²SCAN relaxation in VASP (72 atoms): 904 s on 32 vCPUs (Intel Xeon).", "single point in VASP (r²SCAN), 10 runs (68 to 72 atoms): 168 to 2,140 s each on 32 vCPUs (AMD EPYC, Intel Xeon).", "single points of a free atom or molecule in VASP, in several spin states (r²SCAN), 4 runs (1 to 4 atoms): 31 to 46 s each on 16 vCPUs (AMD EPYC).", "a leg of a r²SCAN trajectory in VASP, 9 runs (72 atoms): 1,989 to 7,274 s each on 32 vCPUs (AMD EPYC, Intel Xeon).", "single points in VASP (r²SCAN, r²SCAN+rVV10, PBEsol, RPBE), 2 runs (71 to 72 atoms): 332 to 816 s each on 32 vCPUs (AMD EPYC, Intel Xeon).", "single points of a free atom or molecule in VASP, in several spin states (r²SCAN, r²SCAN+rVV10, PBEsol, RPBE) (1 atoms): 41 s on 16 vCPUs (AMD EPYC).", "r²SCAN single point in VASP, with Bader's charges by critic2 (72 atoms): 274 s on 32 vCPUs (AMD EPYC)."]}